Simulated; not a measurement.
{"formula": "Y2CH2", "space_group": "P-3m1", "property": "optical response and colour of a metal", "method": {"name": "r²SCAN", "program": "dft", "known_error": "In our tests on 21 metals, its reflectance near 633 nm missed the measured one by 4 percentage points in the median, but by 19 to 28 in copper, TiN and AuAl₂, and in an earlier test by 38 in VN."}, "notes": ["The spectrum is that of independent particles, without local fields or spin–orbit coupling. The free electrons' damping isn't calculated, but taken as 0.1 eV. The transitions between bands are smeared by 0.1 eV, and their lifetimes, which would smooth peaks and dips, are left out.", "A reflectance is a flat surface's at normal incidence, and the colour is that of its mirror reflection in daylight. They and ε are means over polarisations. The film is free-standing and has that mean ε, and the sunlight is AM1.5G. The sphere is far smaller than the wavelength, and a value for a range is a mean over photon energy. The dip is the lowest clear local minimum from 390 to 750 nm, and its place is only rough."], "caution": "Some of these results are doubtful; see the notes after them.", "values": {"unscreened_plasma_energy_of_free_electrons_eV": null, "polarisation_of_plasmon_and_onset": "none, as they are those of the mean ε", "lowest_plasmon_eV": null, "interband_onset_eV": 0.85, "reflectance_percent": {"450 nm": 24, "550 nm": 30, "633 nm": 35, "650 nm": 36}, "permittivity_at_633_nm": {"ε1": 5.5, "ε2": 9.1}, "dip_in_reflectance": {"wavelength_nm": 400, "reflectance_percent": 17}, "interband_ε2": {"0.5 eV": 0.0, "0.75 eV": 0.13, "1 eV": 4.3, "1.25 eV": 5.9, "1.5 eV": 6.9, "2 eV": 8.8, "3 eV": 3.5, "5 eV": 6.8}, "colour_CIELAB": {"L*": 62, "a*": 3, "b*": 10, "C*": 11}, "sunlight_absorbed_by_an_opaque_piece_percent": 69, "daylight_through_a_10_nm_film_percent": 50, "width_of_hyperbolic_range_eV": 0.0, "absorption_of_a_small_sphere_in_water_um2_per_um3": {"400 to 700 nm": 16, "700 to 1350 nm": 3.7}, "mean_interband_ε2_from_800_to_2500_nm": 3.6}, "structure": {"cell": {"a": 3.665, "c": 6.007}, "sites": [["Y", "2d", "1/3", "2/3", 0.2245], ["C", "1a", 0, 0, 0], ["H", "2d", "1/3", "2/3", 0.6102]], "relaxed_in": "r²SCAN", "starting_structure": "a measured one, of the deuterated compound, from the Crystallography Open Database"}, "ground_state": {"method": "r²SCAN", "program": "dft", "energy_above_hull_meV_per_atom": 0, "magnetic_order": "none"}, "notes_on_the_results": {"notes": ["In this method it is a semimetal, whose few free carriers depend on how the Fermi level is smeared. Their plasma energy comes out about 1.2 eV (1.1 across c and 1.3 along c), which is too rough to count as a value, and the plasmon gets none either.", "Up to 8 eV, the mean ε₂ of the transitions between bands has local peaks of 10 at 1.8 eV, 6.9 at 5.1 eV and 7.1 at 7.1 eV. It first reaches 1 at 0.85 eV.", "Between 0.5 and 5 eV, a small sphere of it in water absorbs with its most prominent peak at 2.96 eV, where its cross-section for each volume is 22 μm² per μm³ and ε is 1.1 + 5.1i for the polarisation that absorbs most. By 5 eV that cross-section has risen further, to 33. The sphere's plasmon needs ε₁ near −3.5 and a small ε₂.", "From 7.73 eV to 7.81 eV, ε₁ is negative for one polarisation and positive for another. But to count as hyperbolic it has to be larger in size than ε₂ in both, and no such range is 0.05 eV wide. Within that stretch it comes nearest at 7.79 eV, where ε is −0.12 + 4.7i across c and 0.16 + 6.1i along c."]}, "run_times": {"this_property": ["r²SCAN single point with independent-particle optics (5 atoms, 972 k-points, 33 empty bands): 3.0 min on 4 vCPUs (AMD EPYC)."]}}